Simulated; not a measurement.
{"formula": "Sb2O3", "space_group": "P2_12_12_1", "property": "electric field gradients and quadrupole couplings", "method": {"name": "r²SCAN", "program": "dft", "known_error": "In our tests on 74 crystals, 83 quadrupole couplings of various elements lay typically 10% from the measured ones, and within 25% four times in five, though small ones can be far off."}, "notes": ["The gradients are for atoms at rest. Vzz is the tensor's principal value of largest size. A coupling is the size of eQVzz/h, for the isotope's tabulated quadrupole moment Q (Stone, IAEA, INDC(NDS)-0833, 2021). A site's number counts its element's sites in the structure's order.", "Spin–orbit coupling is left out, which can move the gradients at and beside Sb. In our tests it moved some heavy elements' by next to nothing, and Bi's in Bi₂Se₃ by over half.", "The remaining notes are on the crystal's structure and ground state.", "The measured crystal that matches it was made under high pressure, and may be only metastable at normal pressure.", "A real form can lie above another if it is made at high pressure or temperature. DFT can also misrank two forms, as r²SCAN puts rutile above anatase, and hcp Co above bcc.", "The gap in r²SCAN is typically 20 to 30% too narrow, by our tests."], "values": {"sites": {"Sb1": {"Vzz_1e21_V_per_m2": -35.6, "asymmetry": 0.18, "Vzz_axis": "at 53° to its shortest bond (to O)", "isotope": "121Sb", "quadrupole_coupling_size_MHz": 467, "highest_NQR_line_MHz": 139}, "Sb2": {"Vzz_1e21_V_per_m2": -35.7, "asymmetry": 0.13, "Vzz_axis": "at 56° to its shortest bond (to O)", "isotope": "121Sb", "quadrupole_coupling_size_MHz": 468, "highest_NQR_line_MHz": 140}, "Sb3": {"Vzz_1e21_V_per_m2": -36.1, "asymmetry": 0.17, "Vzz_axis": "at 51° to its shortest bond (to O)", "isotope": "121Sb", "quadrupole_coupling_size_MHz": 474, "highest_NQR_line_MHz": 141}, "Sb4": {"Vzz_1e21_V_per_m2": -38.2, "asymmetry": 0.02, "Vzz_axis": "at 51° to its shortest bond (to O)", "isotope": "121Sb", "quadrupole_coupling_size_MHz": 502, "highest_NQR_line_MHz": 150}, "O1": {"Vzz_1e21_V_per_m2": 9.4, "asymmetry": 0.42, "isotope": "17O", "quadrupole_coupling_size_MHz": 5.82, "highest_NQR_line_MHz": 1.69}, "O2": {"Vzz_1e21_V_per_m2": 9.55, "asymmetry": 0.39, "isotope": "17O", "quadrupole_coupling_size_MHz": 5.91, "highest_NQR_line_MHz": 1.72}, "O3": {"Vzz_1e21_V_per_m2": 8.69, "asymmetry": 0.65, "isotope": "17O", "quadrupole_coupling_size_MHz": 5.38, "highest_NQR_line_MHz": 1.51}, "O4": {"Vzz_1e21_V_per_m2": 8.69, "asymmetry": 0.78, "isotope": "17O", "quadrupole_coupling_size_MHz": 5.38, "highest_NQR_line_MHz": 1.48}, "O5": {"Vzz_1e21_V_per_m2": 10.7, "asymmetry": 0.54, "isotope": "17O", "quadrupole_coupling_size_MHz": 6.65, "highest_NQR_line_MHz": 1.9}, "O6": {"Vzz_1e21_V_per_m2": 11.1, "asymmetry": 0.54, "isotope": "17O", "quadrupole_coupling_size_MHz": 6.86, "highest_NQR_line_MHz": 1.96}}}, "structure": {"cell": {"a": 7.612, "b": 7.719, "c": 11.809}, "sites": [["Sb", "4a", 0.0079, 0.0119, 0.243], ["Sb", "4a", 0.0377, 0.566, 0.7617], ["Sb", "4a", 0.2312, 0.2421, 0.0168], ["Sb", "4a", 0.222, 0.2904, 0.4851], ["O", "4a", 0.0146, 0.3598, 0.3922], ["O", "4a", 0.0654, 0.6848, 0.614], ["O", "4a", 0.0613, 0.2188, 0.1432], ["O", "4a", 0.1358, 0.7649, 0.8504], ["O", "4a", 0.1556, 0.4831, 0.9905], ["O", "4a", 0.2555, 0.4275, 0.7474]], "relaxed_in": "r²SCAN", "starting_structure": "a calculated one from the Materials Project"}, "ground_state": {"method": "r²SCAN", "program": "dft", "energy_above_hull_meV_per_atom": 33, "magnetic_order": "none"}, "notes_on_the_results": {"notes": ["By Löwdin's projections, Sb2's p orbital along the axis of Vzz holds 0.88 electrons, and the two across it 0.52 each on average; Sb3's p orbital along the axis of Vzz holds 0.86 electrons, and the two across it 0.52 each on average; Sb4's p orbital along the axis of Vzz holds 0.87 electrons, and the two across it 0.52 each on average. These counts move charge from anions to cations, so they compare only between sites with like neighbours, and to about 0.03 electron. In our tests such counts followed large changes of a gradient, but not always those of about 10%.", "The remaining notes are on the crystal's structure and ground state.", "The crystal lies 33 meV per atom above another structure of this formula, a measured one (COD 9007609) in space group Fd-3m, made of separate Sb₄O₆ molecules."]}, "run_times": {"this_property": ["r²SCAN single point with electric field gradients (40 atoms, 72 k-points): 41 s on 16 vCPUs (AMD EPYC).", "r²SCAN single point (40 atoms, 72 k-points): 63 s on 16 vCPUs (AMD EPYC).", "Together these used 28 vCPU-minutes."]}}